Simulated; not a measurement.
{"formula": "RbPaBi2", "space_group": "R-3m", "property": "Bader charges", "method": {"name": "r²SCAN+rVV10, with Bader's analysis of the density", "program": "our DFT code", "known_error": "In our tests on over 100 crystals, our DFT code's and VASP's mean charges of an element differed by 0.01 e in the median, and by about 0.3 e at most, in perchlorates, where our DFT code's match a calculation with all the electrons."}, "notes": ["A Bader charge is not an oxidation state: in a salt it's usually smaller, and in an alloy it also counts how the atoms share the space.", "Our own script averages the atoms' charges, and gives any maximum of the density on a bond between two like atoms of a non-metal or metalloid to those atoms.", "The values leave out spin–orbit coupling.", "The remaining notes are on the crystal's structure and ground state.", "Few compounds of Pa have been made, so a missing competing phase is likelier than usual.", "The ground state's two gaps alone don't show whether spin–orbit coupling has inverted the bands.", "Without spin–orbit coupling, the gap in r²SCAN+rVV10 of a compound of Pb, Bi or Po can be far wider than the real one, as it is in PbTe and Bi₂Te₃.", "With spin–orbit coupling a gap in r²SCAN+rVV10 is usually too narrow, unless the bands are inverted, so it needn't be nearer the real one than the gap without."], "values": {"mean_charges_e": {"Rb": 0.74, "Pa": 1.62, "Bi": -1.18}, "mean_basin_volumes_Å3": {"Rb": 31.2, "Pa": 25.3, "Bi": 49.9}}, "structure": {"cell": {"a": 4.614, "c": 25.447}, "sites": [["Rb", "3a", 0, 0, 0], ["Pa", "3b", 0, 0, 0.5], ["Bi", "6c", 0, 0, 0.2309]], "relaxed_in": "r²SCAN+rVV10", "starting_structure": "a calculated one from the Alexandria database"}, "ground_state": {"method": "r²SCAN+rVV10", "program": "our DFT code", "energy_above_hull_meV_per_atom": 3, "magnetic_order": "none"}, "run_times": {"this_property": ["Our DFT code, r²SCAN+rVV10 single point with Bader charges (4 atoms, 256 k-points): 27 s on 4 vCPUs (Intel Xeon)."]}}